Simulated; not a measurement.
{"material": "P6₃/mmc Hf(0001) on P6₃/mcm Hf₅Ge₃(10-10)", "family": "joints between two conductors", "design": {"substrate": "Hf5Ge3", "film": "Hf", "fit": 1}, "method": "One abrupt interface between two stoichiometric slabs in vacuum, at 0 K, with the film strained to the substrate. Indices are on the axes of each space group's standard setting. Each crystal was relaxed beforehand in r²SCAN+rVV10 in VASP. The learned potential PET-MAD ranked its faces and endings, and with D3 chose the arrangement, and but for magnetic metals and some other magnets set the film's thinning and inner displacements and each slab's far face, which DFT holds as they are. r²SCAN+rVV10 in our DFT code (PAW, 480 eV, dipole correction) relaxed up to 6 Å on each side of the interface, and the same atoms of each slab alone, for up to three pairs of endings. The values are those of the pair with the highest work of separation less the cost of its two cuts, which is the potential's less what the bare slabs gain in DFT.", "check_against_measurements": {"summary": "The works were compared with published values for 30 pairs. The 6 pairs of solid elements, whose values rest on estimated surface energies, were 0.27 J/m² off (root mean square), but the 24 of a metal on a carbide, nitride or boride, mostly measured as liquid drops and then raised by 28% (the median by which the solid metals' calculated surface energies exceed their liquids' measured surface tensions), were 1.3 J/m² too high on average, and their differences hardly beat predicting none (1.15 against 1.26 J/m²). The work functions of 41 faces, nearly all of elements, were 0.31 eV off, and 0.11 eV too low on average. Works between other compounds, and the distance, are unchecked. About a fifth of the library was added after this comparison: most of its magnets, ordered alloys and semimetals, every crystal of over 24 atoms, and those with Pr, Nd or a noble gas.", "properties": {"work of separation": {"bar": "missed, with an error in a change of 1.18 J/m², against a bar of 0.45 and 1.44 for predicting no change", "least_change_taken_as_resolved": "1.45 J/m²"}, "contact potential": {"bar": "missed, with an error in a change of 0.41 eV, against a bar of 0.30 and 0.82 for predicting no change", "least_change_taken_as_resolved": "0.45 eV"}}}, "warnings": ["Nothing tests how far the two crystals would react in time, or whether this interface could be grown. Other faces, endings or oxygen contents can give very different values."], "substrate": {"formula": "Hf5Ge3", "space_group": "P6_3/mcm", "lattice_lengths_A": [7.929, 7.929, 5.502], "face": "(10-10)", "cells_in_the_ending": 1, "outer_planes_before_relaxing": "Hf₂, Hf₂ at 0.6 Å, Ge₂ at 0.9 Å, Ge₂ at 2.5 Å", "on_the_relaxed_bare_face": "each element's outermost atom lies at a depth of 0.0 Å for Hf and 0.2 Å for Ge", "bare_work_function_eV": 3.79}, "film": {"formula": "Hf", "space_group": "P6_3/mmc", "lattice_lengths_A": [3.183, 3.183, 5.022], "face": "(0001)", "cells_in_the_ending": 1, "outer_planes_before_relaxing": "Hf, Hf at 2.5 Å", "note": "The lattice lengths are the unstrained crystal's, and the bare levels the strained film's.", "bare_work_function_eV": 4.63}, "fit": "10 cells of Hf(0001) on 2 of Hf₅Ge₃(10-10), with [1-100] along [0001], in 87.2 Å² and 114 atoms; the film is strained by −0.2% and −0.4% in the plane and +0.1% along its normal", "values": {"work_of_separation_J_per_m2": 3.91, "shortest_distance_across_A": 2.79, "contact_potential_eV": 0.84}, "standard_errors": {"work_of_separation_J_per_m2": 0.11, "contact_potential_eV": 0.34, "shortest_distance_across_A": 0.03}, "definitions": {"work_of_separation_J_per_m2": "The energy to part the interface into two relaxed slabs, with the film still strained.", "shortest_distance_across_A": "The shortest distance between an atom of the substrate and one of the film.", "contact_potential_eV": "The film's work function less the substrate's, on the bare faces that join.", "standard_errors": "Rough allowances for tied endings, a field in a slab, charge in r²SCAN's bands or a semimetal's gap on the k-mesh. They aren't statistical, and leave out the method's own error."}, "search": ["the learned potential PET-MAD, with D3's dispersion, relaxed 30 placings of 3 pairs of endings, and has a work of separation of 4.09 J/m² for this one", "Hf₅Ge₃ ends, before relaxing and in one cell of its face, in Hf₂, Hf₂ at 0.6 Å, Ge₂ at 0.9 Å, Ge₂ at 2.5 Å", "Hf ends, before relaxing and in one cell of its face, in Hf, Hf at 2.5 Å"], "other_endings": ["in the same DFT with Hf₅Ge₃ ending in Ge₂, Hf₂ at 0.4 Å, Hf₂ at 0.9 Å, Hf₂Ge₂ at 2.7 Å, which ranks 0.14 J/m² behind: contact potential +0.17 eV and work of separation 3.69 J/m², with a bare work function of 4.46 eV for Hf₅Ge₃ and Hf–Ge nearest across (its joined cell's furthest atom, of Ge, moved 0.26 Å)", "in the same DFT with Hf₅Ge₃ ending in Hf₂Ge₂, Hf₂ at 1.7 Å, Hf₂ at 2.3 Å, Ge₂ at 2.7 Å, which ranks 0.42 J/m² behind: contact potential +0.86 eV and work of separation 3.51 J/m², with a bare work function of 3.76 eV for Hf₅Ge₃ and Hf–Ge nearest across (its joined cell's furthest atom, of Hf, moved 0.32 Å)", "another pair of endings ties with the first, in this ranking or in the potential's alone, so its values could have come first"], "bonding": "shortest distance across 2.79 Å (Hf–Hf, the film's atom first); contacts within 1.17 times their covalent radii and 0.7 Å of both atoms' shortest: Hf–Hf 25.2 per nm² at 2.79–3.43 Å, Hf–Ge 4.6 per nm² at 2.83–2.85 Å", "structure": {"cell_A": [[5.502, 0.0, 0.0], [0.0, 15.858, 0.0], [0.0, 0.0, 38.4]], "symbols": "Hf Hf Ge Ge Hf Hf Hf Hf Ge Ge Ge Ge Hf Hf Hf Hf Hf Hf Ge Ge Hf Hf Hf Hf Ge Ge Ge Ge Hf Hf Hf Hf Hf Hf Ge Ge Hf Hf Hf Hf Ge Ge Ge Ge Hf Hf Hf Hf Hf Hf Ge Ge Hf Hf Hf Hf Ge Ge Ge Ge Hf Hf Hf Hf Hf Hf Hf Hf Hf Hf Hf Hf Hf Hf Hf Hf Hf Hf Hf Hf Hf Hf Hf Hf Hf Hf Hf Hf Hf Hf Hf Hf Hf Hf Hf Hf Hf Hf Hf Hf Hf Hf Hf Hf Hf Hf Hf Hf Hf Hf Hf Hf Hf Hf", "substrate_atoms": 64, "positions_from_the_learned_potential_A": [[4.12, 6.08, 7.13], [1.38, 1.84, 7.14], [4.13, 0.93, 7.04], [1.37, 7.0, 7.04], [4.13, 2.99, 8.74], [1.38, 4.94, 8.73], [5.5, 0.0, 9.35], [2.75, 0.0, 9.35], [1.38, 2.42, 9.75], [4.13, 5.51, 9.74], [4.13, 1.55, 11.26], [1.38, 6.38, 11.26], [5.5, 3.96, 11.65], [2.75, 3.97, 11.65], [1.38, 1.0, 12.21], [4.13, 6.93, 12.21], [4.13, 2.0, 13.94], [1.38, 5.93, 13.94], [4.13, 4.84, 13.94], [1.38, 3.09, 13.94], [4.12, 6.92, 15.67], [1.37, 1.01, 15.67], [5.5, 3.97, 16.25], [2.75, 3.96, 16.25], [1.38, 6.43, 16.62], [4.13, 1.5, 16.62], [4.12, 5.54, 18.17], [1.37, 2.39, 18.17], [5.48, 7.98, 18.64], [2.76, 8.0, 18.66], [1.36, 5.03, 19.0], [4.12, 2.9, 19.01], [4.12, 14.01, 7.13], [1.38, 9.77, 7.14], [4.13, 8.86, 7.04], [1.37, 14.93, 7.04], [4.13, 10.91, 8.74], [1.38, 12.87, 8.73], [5.5, 7.93, 9.35], [2.75, 7.93, 9.35], [1.38, 10.35, 9.75], [4.13, 13.43, 9.74], [4.13, 9.47, 11.26], [1.38, 14.31, 11.26], [5.5, 11.89, 11.65], [2.75, 11.9, 11.65], [1.38, 8.93, 12.21], [4.13, 14.86, 12.21], [4.13, 9.93, 13.94], [1.38, 13.86, 13.94], [4.13, 12.77, 13.94], [1.38, 11.02, 13.94], [4.13, 14.84, 15.68], [1.38, 8.95, 15.69], [0.01, 11.89, 16.2], [2.76, 11.9, 16.2], [1.38, 14.34, 16.58], [4.13, 9.45, 16.58], [4.14, 13.41, 18.13], [1.4, 10.38, 18.13], [0.01, 15.79, 18.66], [2.73, 15.8, 18.64], [1.41, 12.93, 18.96], [4.16, 10.86, 18.96], [4.08, 9.52, 31.36], [5.0, 7.94, 28.94], [4.08, 9.53, 26.37], [5.02, 7.9, 23.88], [4.07, 9.16, 21.34], [4.08, 12.69, 31.36], [5.0, 11.11, 28.94], [4.08, 12.7, 26.37], [4.98, 11.13, 23.68], [4.17, 13.06, 20.95], [1.33, 11.11, 31.36], [2.25, 9.52, 28.94], [1.33, 11.11, 26.37], [2.19, 9.54, 23.79], [1.43, 10.76, 20.96], [4.08, 0.01, 31.36], [5.0, 14.28, 28.94], [4.08, 0.01, 26.37], [4.94, 14.27, 23.79], [4.11, 0.29, 21.38], [1.33, 14.28, 31.36], [2.25, 12.69, 28.94], [1.33, 14.28, 26.37], [2.23, 12.67, 23.68], [1.32, 14.65, 21.34], [4.08, 3.18, 31.36], [5.0, 1.59, 28.94], [4.08, 3.18, 26.37], [5.08, 1.56, 23.92], [4.09, 3.25, 21.77], [1.33, 1.59, 31.36], [2.25, 0.01, 28.94], [1.33, 1.6, 26.37], [2.27, 0.05, 23.88], [1.33, 1.84, 20.91], [4.08, 6.35, 31.36], [5.0, 4.77, 28.94], [4.08, 6.36, 26.37], [4.96, 4.84, 23.98], [4.09, 6.11, 20.91], [1.33, 4.77, 31.36], [2.25, 3.18, 28.94], [1.33, 4.77, 26.37], [2.21, 3.11, 23.98], [1.34, 4.71, 21.77], [1.33, 7.94, 31.36], [2.25, 6.35, 28.94], [1.33, 7.94, 26.37], [2.33, 6.38, 23.92], [1.36, 7.67, 21.38]], "relaxed_positions_A": [[4.12, 6.08, 7.13], [1.38, 1.84, 7.14], [4.13, 0.93, 7.04], [1.37, 7.0, 7.04], [4.13, 2.99, 8.74], [1.38, 4.94, 8.73], [5.5, 0.0, 9.35], [2.75, 0.0, 9.35], [1.38, 2.42, 9.75], [4.13, 5.51, 9.74], [4.13, 1.55, 11.26], [1.38, 6.38, 11.26], [5.5, 3.96, 11.65], [2.75, 3.97, 11.65], [1.38, 1.0, 12.21], [4.13, 6.93, 12.21], [4.13, 2.0, 13.94], [1.38, 5.93, 13.94], [4.13, 4.84, 13.94], [1.38, 3.09, 13.94], [4.13, 6.92, 15.68], [1.38, 1.01, 15.68], [5.5, 3.97, 16.27], [2.75, 3.96, 16.27], [1.38, 6.43, 16.63], [4.13, 1.5, 16.63], [4.11, 5.53, 18.2], [1.36, 2.4, 18.2], [5.49, 7.97, 18.62], [2.77, 7.98, 18.69], [1.36, 5.03, 19.01], [4.11, 2.9, 19.02], [4.12, 14.01, 7.13], [1.38, 9.77, 7.14], [4.13, 8.86, 7.04], [1.37, 14.93, 7.04], [4.13, 10.91, 8.74], [1.38, 12.87, 8.73], [5.5, 7.93, 9.35], [2.75, 7.93, 9.35], [1.38, 10.35, 9.75], [4.13, 13.43, 9.74], [4.13, 9.47, 11.26], [1.38, 14.31, 11.26], [5.5, 11.89, 11.65], [2.75, 11.9, 11.65], [1.38, 8.93, 12.21], [4.13, 14.86, 12.21], [4.13, 9.93, 13.94], [1.38, 13.86, 13.94], [4.13, 12.77, 13.94], [1.38, 11.02, 13.94], [4.13, 14.84, 15.69], [1.38, 8.95, 15.69], [0.01, 11.89, 16.2], [2.76, 11.9, 16.2], [1.37, 14.34, 16.58], [4.13, 9.45, 16.58], [4.15, 13.41, 18.14], [1.4, 10.38, 18.14], [0.02, 15.8, 18.69], [2.74, 15.81, 18.62], [1.41, 12.93, 18.96], [4.17, 10.86, 18.96], [4.07, 9.52, 31.35], [4.99, 7.93, 28.92], [4.07, 9.52, 26.36], [5.01, 7.89, 23.85], [4.05, 9.21, 21.38], [4.07, 12.69, 31.35], [4.99, 11.1, 28.92], [4.07, 12.69, 26.36], [5.01, 11.16, 23.69], [4.19, 13.02, 20.96], [1.32, 11.1, 31.35], [2.24, 9.52, 28.92], [1.32, 11.11, 26.36], [2.17, 9.53, 23.8], [1.45, 10.78, 20.96], [4.07, 0.0, 31.35], [4.99, 14.27, 28.92], [4.07, 0.01, 26.36], [4.92, 14.27, 23.8], [4.09, 0.3, 21.37], [1.32, 14.27, 31.35], [2.24, 12.69, 28.92], [1.32, 14.28, 26.36], [2.26, 12.64, 23.69], [1.3, 14.59, 21.38], [4.07, 3.17, 31.35], [4.99, 1.59, 28.92], [4.07, 3.18, 26.36], [5.07, 1.53, 23.91], [4.06, 3.24, 21.78], [1.32, 1.59, 31.35], [2.24, 0.0, 28.92], [1.32, 1.59, 26.36], [2.26, 0.06, 23.85], [1.31, 1.79, 20.96], [4.07, 6.35, 31.35], [4.99, 4.76, 28.92], [4.07, 6.35, 26.36], [4.94, 4.85, 23.97], [4.06, 6.15, 20.96], [1.32, 4.76, 31.35], [2.24, 3.17, 28.92], [1.32, 4.76, 26.36], [2.19, 3.09, 23.97], [1.31, 4.7, 21.78], [1.32, 7.93, 31.35], [2.24, 6.35, 28.92], [1.32, 7.94, 26.36], [2.32, 6.41, 23.91], [1.34, 7.65, 21.37]], "largest_force_eV_per_A": 0.029}, "run_times": ["structure search with the learned potential PET-MAD and D3 (114 atoms): 163 s on 16 vCPUs (AMD EPYC).", "r²SCAN+rVV10 relaxation of a slab in our DFT code, 7 runs (50 to 114 atoms): 137 to 1,491 s each on 16 vCPUs (AMD EPYC, Intel Xeon).", "r²SCAN+rVV10 single point of a slab in our DFT code, 7 runs (50 to 114 atoms): 57 to 953 s each on 16 vCPUs (AMD EPYC, Intel Xeon)."]}